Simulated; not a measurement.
{"formula": "NaY2TaO6", "space_group": "R3", "property": "relaxed structure and formation energy", "method": {"name": "r²SCAN", "program": "dft", "known_error": "On oxides and halides in our tests, it missed measured formation enthalpies by 0.07 eV per atom and volumes by 1% on average. Its competing phases and elements may have used any of our builds. Put on one zero, their energies agreed within 0.13 meV per atom in nine of ten, but about one magnetic run in fifty ended in another state."}, "notes": ["A learned potential took the relaxation's first steps, and DFT finished it. No distortion of lower symmetry was looked for, except any that an order of spins or orbitals brings, so the crystal may be unstable against one.", "The values with spin–orbit coupling rest on a further run, with no atom moved. All the others leave it out.", "The hull is built from a list of measured and predicted phases of these elements, in the same method. Most of those were relaxed by a learned potential and then loosely by DFT, which in a few left the potential's cell as it was.", "In our tests the cohesive energies of 22 transition metals missed by 0.4 eV per atom on average, and a compound carries its elements' errors in proportion.", "A label such as Y1 counts that element's sites, in the structure's order.", "The formation energy is relative to bcc Na, hcp Y (ferromagnetic in r²SCAN, unlike the real metal; the moments lower that metal by about 40 meV per Y atom), bcc Ta and O₂ molecules.", "In a wide-gap oxide of Ti, V, Nb, Ta, Mo or W, the gap in r²SCAN is typically 0 to 15% below the measured edge of absorption, by our tests."], "structure": {"cell": {"a": 5.63, "c": 14.845}, "sites": [["Na", "3a", 0, 0, 0], ["Y", "3a", 0, 0, 0.2209], ["Y", "3a", 0, 0, 0.724], ["Ta", "3a", 0, 0, 0.5163], ["O", "9b", 0.0427, 0.3465, 0.1204], ["O", "9b", 0.0685, 0.6786, 0.2749]], "relaxed_in": "r²SCAN", "before_relaxation": {"source": "a calculated one from the Alexandria database", "space_group": "R3", "cell": {"a": 5.684, "c": 15.101}, "sites": [["Na", "3a", 0, 0, 0], ["Y", "3a", 0, 0, 0.2221], ["Y", "3a", 0, 0, 0.7258], ["Ta", "3a", 0, 0, 0.5197], ["O", "9b", 0.0403, 0.3487, 0.1243], ["O", "9b", 0.0715, 0.6835, 0.2779]]}}, "values": {"formation_energy_eV_per_atom": -3.351, "energy_above_hull_meV_per_atom": 46, "cohesive_energy_eV_per_atom": 6.78, "band_gap_eV": 5.03, "gap_is_direct": false, "least_direct_gap_eV": 5.07, "density_g_per_cm3": 5.84, "volume_Å3_per_atom": 13.58, "magnetic_order": "none", "formation_energy_with_spin_orbit_eV_per_atom": -3.35, "band_gap_with_spin_orbit_eV": 4.98, "least_direct_gap_with_spin_orbit_eV": 5.0, "dimensions_of_bonding": 3, "is_polar": true, "nearest_neighbours_Å": {"Ta–O": 1.96, "Y–O": 2.18, "Na–O": 2.29}, "neighbours": {"Na": "6 O (3 at 2.29 and 3 at 2.57 Å) [NaO₆ octahedron, uneven bonds, angles 77 to 107°]", "Y1": "6 O (3 at 2.18 and 3 at 2.37 Å) [YO₆ octahedron, angles 73 to 107°]", "Y2": "6 O (3 at 2.28 and 3 at 2.30 Å) [YO₆ octahedron, angles 70 to 104°]", "Ta": "6 O (3 at 1.96 and 3 at 2.05 Å) [TaO₆ octahedron, angles 80 to 99°]", "O1": "1 Ta at 1.96 Å, 2 Y at 2.28 and 2.37 Å and 1 Na at 2.57 Å", "O2": "1 Ta at 2.05 Å, 2 Y at 2.18 and 2.30 Å and 1 Na at 2.29 Å"}, "shortest_distances_of_other_pairs_Å": {"Y–Ta": 3.08, "Na–Y": 3.28, "Na–Ta": 3.94}, "lowest_mixture_of_other_formulas": [{"formula": "Y3TaO7", "space_group": "C222_1", "share_of_atoms": 0.733, "formation_energy_eV_per_atom": -3.715, "structure_is_from": "the Materials Project"}, {"formula": "Na3TaO4", "space_group": "C2/m", "share_of_atoms": 0.267, "formation_energy_eV_per_atom": -2.521, "structure_is_by_analogy": true}], "energy_above_that_mixture_meV_per_atom": 46}, "notes_on_the_results": {"notes": ["Through its 6 O, Na shares a face with 1 Y, edges with 3 Y, and corners with 3 Y and 6 Ta. Through its 6 O, Y1 shares a face with 1 Na, edges with 3 Ta, and corners with 3 Na and 6 Y (Y–O–Y 121 to 133°). Through its 6 O, Y2 shares a face with 1 Ta, edges with 3 Na, and corners with 6 Y (Y–O–Y 121 to 133°) and 3 Ta. Through its 6 O, Ta shares a face with 1 Y, edges with 3 Y, and corners with 6 Na and 3 Y.", "Another structure of this formula, one built by analogy with a form of NaLa₂TaO₆, in space group P2_1/c, lies 14 meV per atom below the crystal. That structure has a formation energy of −3.365 eV per atom and 12.7 Å³ per atom, and is listed with 20 atoms in its primitive cell. On its own mesh of k-points, that structure's gap is 4.9 eV in r²SCAN.", "No moments survive from a start with parallel spins.", "The band gap is indirect, from a point near k = (0.03, 0.25, 1.44) to the zone-boundary point k = (0, 0.5, 1). The least direct gap lies at a point near k = (0.52, −0.15, 0.44). Here k is in the reciprocal axes of the conventional cell."]}, "run_times": {"relaxation_and_ground_state": ["The learned potential PET-MAD, first guess at the structure, which DFT may not use (10 atoms): 17 s on 4 vCPUs (AMD EPYC).", "r²SCAN single point, 3 runs (10 atoms): from 10 s (50 k-points) to 26 s (7×7×7 k-mesh) on 4 vCPUs (Intel Xeon), summing to 50 s.", "r²SCAN relaxation (10 atoms, 4×4×4 k-mesh, 7 steps): 23 s on 4 vCPUs (Intel Xeon).", "r²SCAN single point with band energies, 3 runs (10 atoms, 4×4×4 k-mesh): from 19 s (bands at 38 k-points) to 24 s (bands at 90 k-points) on 4 vCPUs (Intel Xeon), summing to 66 s.", "r²SCAN+SOC single point with band energies (10 atoms, 50 k-points, bands at 11 k-points): 21 s on 4 vCPUs (Intel Xeon).", "Together these used 12 vCPU-minutes."]}}